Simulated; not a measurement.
{"formula": "EuIr2B2", "space_group": "Fddd", "property": "orbital make-up of the electronic states", "method": {"name": "r²SCAN, with Löwdin's projections of the states", "program": "our DFT code", "known_error": "In our tests on 61 crystals, our DFT code and VASP agreed within 0.05 eV on a centre and 1 point on a share nine times in ten, but another choice of orbitals often changes a share by 10 to 60% of itself, and typically moves a centre by 0.1 eV, or by 0.3 for an early metal's d and 0.7 for a metal's p."}, "notes": ["Our DFT code projects the states on free atoms' orbitals, made orthogonal by Löwdin's method, and our own script averages over energy, so counts and shares are approximate.", "A shell's centre is the mean energy of the middle 80% of its filled states, over all its element's atoms, and its marks are the means around their 10% and 90% points. Its count includes its share of the bonds, so a formally empty shell has one too.", "Energies are from the Fermi level, and states are counted down to −12 eV, or −17 for Eu 5d and B 2p. A shell may have gaps between its marks, so its centre is a mean and needn't be a level. Weight in a distant band can pull a mark far out, and the centre too.", "Densities of states are of both spins, and are converged to about 5%, except beside narrow peaks and in dips. Those at the Fermi level are averaged over about 0.1 eV, so beside a steep edge they take in its tail.", "The rest of the states lies in shells that aren't named, such as most elements' outer s, or in no orbital, as between the atoms. Most metals' empty p shells aren't projected on, so their neighbours' counts and shares take in part of that weight.", "The d shell of Eu is wide enough to take in part of the neighbours' states, so its weight in the filled states and at the Fermi level can be too high.", "These states are calculated without spin–orbit coupling, which would split Eu 4f and Ir 5d.", "The remaining notes are on the crystal's structure and ground state.", "r²SCAN puts Eu's filled 4f levels too high, which narrows the gap of a compound of divalent Eu or closes it, and its volume can be 5% too small. It also binds trivalent Eu too weakly, by about 0.6 eV for each Eu atom beyond its usual error, in our test against measurement.", "r²SCAN can choose the wrong magnetic order in a metal."], "caution": "The crystal's structure or ground state is in some doubt; see the notes after the results.", "structure": {"origin_choice": 2, "cell": {"a": 6.041, "b": 9.346, "c": 10.639}, "sites": [["Eu", "8a", 0.125, 0.125, 0.125], ["Ir", "16g", 0.125, 0.125, 0.4941], ["B", "16f", 0.125, 0.4483, 0.125]], "relaxed_in": "r²SCAN", "starting_structure": "a measured one from the Crystallography Open Database"}, "values": {"filled_shells": {"Eu 5d": {"electrons_per_atom": 1.6, "centre_eV": -4.02, "lower_mark_eV": -9.1, "upper_mark_eV": -0.8}, "Eu 4f": {"electrons_per_atom": 6.8, "centre_eV": -0.33, "lower_mark_eV": -0.5, "upper_mark_eV": -0.2}, "Ir 5d": {"electrons_per_atom": 7.8, "centre_eV": -3.91, "lower_mark_eV": -7.1, "upper_mark_eV": -1.8}, "B 2p": {"electrons_per_atom": 2.4, "centre_eV": -4.37, "lower_mark_eV": -6.8, "upper_mark_eV": -1.4}}, "states_at_the_fermi_level_per_eV_per_atom": 0.36, "mean_states_per_eV_per_atom_in_ranges_from_the_fermi_level": {"−1.5 to 0 eV": 1.13, "−0.3 to 0 eV": 1.98, "0 to 0.3 eV": 0.27, "0 to 1.5 eV": 0.37}, "shares_at_the_fermi_level_percent": {"Eu 4f": 60, "Ir 5d": 16, "B 2p": 10, "Eu 5d": 8, "the rest": 5}, "states_at_the_fermi_level_per_eV_per_atom_of_its_element": {"Eu 5d": 0.15, "Eu 4f": 1.09, "Ir 5d": 0.14, "B 2p": 0.093}}, "ground_state": {"method": "r²SCAN", "program": "our DFT code", "energy_above_hull_meV_per_atom": 0, "magnetic_order": "ferromagnetic"}, "notes_on_the_results": {"notes": ["Within 1.5 eV of the Fermi level the density of states, per eV and atom and averaged over about 0.1 eV, is highest (4.29) at −0.35 eV. It stays above half of that from −0.47 to −0.18 eV. Within 1.5 eV of the Fermi level it is lowest (0.24) at −0.95 eV.", "The remaining notes are on the crystal's structure and ground state.", "Spin–orbit coupling takes the ground state's density of states at the Fermi level from 0.36 to 0.61 per eV per atom. So large a change may come from a sharp peak, and is then unreliable."]}, "run_times": {"this_property": ["Our DFT code, r²SCAN single point with density of states (10 atoms, 8×8×8 k-mesh, 14×14×14 k-mesh for the density of states, spin-polarised): 60 s on 16 vCPUs (AMD EPYC)."]}}